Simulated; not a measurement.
{"formula": "BaPd3Au2", "space_group": "P6/mmm", "property": "relaxed structure and formation energy", "method": {"name": "r²SCAN", "program": "dft", "known_error": "On alloys and other crystals with few anions or none in our tests, it missed measured formation enthalpies by 0.05 eV per atom and volumes by 1.5% on average. Its competing phases and elements may have used one too. Put on one zero, their energies agreed within 0.13 meV per atom in nine of ten, but about one magnetic run in fifty ended in another state."}, "notes": ["A learned potential took the relaxation's first steps, and DFT finished it. No distortion of lower symmetry was looked for, except any that an order of spins or orbitals brings, so the crystal may be unstable against one.", "The values with spin–orbit coupling rest on a further run, with no atom moved. All the others leave it out.", "The hull is built from a list of measured and predicted phases of these elements, in the same method. Most of those were relaxed by a learned potential and then loosely by DFT, which in a few left the potential's cell as it was.", "In our tests the cohesive energies of 22 transition metals missed by 0.4 eV per atom on average, and a compound carries its elements' errors in proportion.", "The states at the Fermi level are averaged over about 0.1 eV.", "The formation energy is relative to bcc Ba, fcc Pd (ferromagnetic in r²SCAN, unlike the real metal; the moments lower it by about 10 meV per atom) and fcc Au.", "Our list of phases has no other structure of this formula, so none was compared."], "values": {"formation_energy_eV_per_atom": -0.525, "energy_above_hull_meV_per_atom": 0, "cohesive_energy_eV_per_atom": 4.06, "band_gap_eV": 0.0, "states_at_fermi_level_per_eV_per_atom": 0.51, "unenhanced_sommerfeld_coefficient_mJ_per_K2_per_mol_of_atoms": 1.2, "density_g_per_cm3": 11.47, "volume_Å3_per_atom": 20.52, "magnetic_order": "none", "formation_energy_with_spin_orbit_eV_per_atom": -0.525, "band_gap_with_spin_orbit_eV": 0.0, "states_at_fermi_level_with_spin_orbit_per_eV_per_atom": 0.55, "dimensions_of_bonding": 3, "is_polar": false, "nearest_neighbours_Å": {"Pd–Au": 2.75, "Ba–Au": 3.27}, "neighbours": {"Ba": "6 Au at 3.27 Å and 12 Pd at 3.60 Å", "Pd": "4 Au at 2.75 Å, 4 Pd at 2.84 Å and 4 Ba at 3.60 Å [icosahedron]", "Au": "6 Pd at 2.75 Å, 3 Ba at 3.27 Å and 3 Au at 3.27 Å"}, "lowest_mixture_of_other_formulas": [{"formula": "Ba2Pd5Au5", "space_group": "Pmmm", "share_of_atoms": 0.8, "formation_energy_eV_per_atom": -0.554, "structure_is_from": "OQMD"}, {"formula": "BaPd5", "space_group": "P6/mmm", "share_of_atoms": 0.2, "formation_energy_eV_per_atom": -0.363, "structure_is_from": "the Materials Project"}], "energy_above_that_mixture_meV_per_atom": -10}, "structure": {"cell": {"a": 5.671, "c": 4.42}, "sites": [["Ba", "1a", 0, 0, 0], ["Pd", "3g", 0.5, 0, 0.5], ["Au", "2c", "1/3", "2/3", 0]], "relaxed_in": "r²SCAN", "before_relaxation": {"source": "a calculated one from the Open Quantum Materials Database", "space_group": "P6/mmm", "cell": {"a": 5.716, "c": 4.487}, "sites": [["Ba", "1a", 0, 0, 0], ["Pd", "3g", 0.5, 0, 0.5], ["Au", "2c", "1/3", "2/3", 0]]}}, "notes_on_the_results": {"notes": ["The relaxed crystal is itself among the listed phases, one from OQMD.", "No lower state came from starting with parallel spins."]}, "run_times": {"relaxation_and_ground_state": ["The learned potential PET-MAD, first guess at the structure, which DFT may not use (6 atoms): 10 s on 4 vCPUs (AMD EPYC).", "r²SCAN single point, 5 runs (6 atoms): from 7 s (96 k-points, spin-polarised) to 14 s (288 k-points, spin-polarised, light settings) on 4 vCPUs (AMD EPYC), summing to 54 s.", "r²SCAN relaxation (6 atoms, 441 k-points, 6 steps): 27 s on 4 vCPUs (AMD EPYC).", "r²SCAN single point with band energies (6 atoms, 441 k-points, bands at 166 k-points): 28 s on 4 vCPUs (AMD EPYC).", "r²SCAN single point with density of states (6 atoms, 175 k-points, 1,400-point k-mesh for the density of states): 17 s on 4 vCPUs (AMD EPYC).", "r²SCAN+SOC single point with density of states (6 atoms, 175 k-points, 1,400-point k-mesh for the density of states): 14 s on 16 vCPUs (AMD EPYC).", "Together these used 13 vCPU-minutes."]}}